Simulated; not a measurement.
{"formula": "La5RuAg", "space_group": "C2/c", "property": "orbital make-up of the electronic states", "method": {"name": "r²SCAN, with Löwdin's projections of the states", "program": "our DFT code", "known_error": "In our tests on 61 crystals, our DFT code and VASP agreed within 0.05 eV on a centre and 1 point on a share nine times in ten, but another choice of orbitals often changes a share by 10 to 60% of itself, and typically moves a centre by 0.1 eV, or by 0.3 for an early metal's d and 0.7 for a metal's p."}, "notes": ["Our DFT code projects the states on free atoms' orbitals, made orthogonal by Löwdin's method, and our own script averages over energy, so counts and shares are approximate.", "A shell's centre is the mean energy of the middle 80% of its filled states, over all its element's atoms, and its marks are the means around their 10% and 90% points. Its count includes its share of the bonds, so a formally empty shell has one too.", "Energies are from the Fermi level, and states are counted down to −12 eV, or −17 for La 5d. A shell may have gaps between its marks, so its centre is a mean and needn't be a level. Weight in a distant band can pull a mark far out, and the centre too.", "Densities of states are of both spins, and are converged to about 5%, except beside narrow peaks and in dips. Those at the Fermi level are averaged over about 0.1 eV, so beside a steep edge they take in its tail.", "The rest of the states lies in shells that aren't named, such as most elements' outer s, or in no orbital, as between the atoms. Most metals' empty p shells aren't projected on, so their neighbours' counts and shares take in part of that weight.", "The d shell of La is wide enough to take in part of the neighbours' states, so its weight in the filled states and at the Fermi level can be too high.", "The f shell of La is empty in the free atom, so its count is mixed in from other states, and its weight in the filled states and at the Fermi level depends much on the projection."], "values": {"filled_shells": {"La 5d": {"electrons_per_atom": 2.3, "centre_eV": -1.32, "lower_mark_eV": -3.0, "upper_mark_eV": -0.2}, "La 4f": {"electrons_per_atom": 0.1, "centre_eV": -1.38, "lower_mark_eV": -3.0, "upper_mark_eV": -0.2}, "Ru 4d": {"electrons_per_atom": 7.3, "centre_eV": -2.29, "lower_mark_eV": -2.8, "upper_mark_eV": -1.4}, "Ag 4d": {"electrons_per_atom": 9.7, "centre_eV": -4.87, "lower_mark_eV": -5.0, "upper_mark_eV": -4.8}}, "states_at_the_fermi_level_per_eV_per_atom": 0.91, "mean_states_per_eV_per_atom_in_ranges_from_the_fermi_level": {"−1.5 to 0 eV": 0.97, "−0.3 to 0 eV": 1.03, "0 to 0.3 eV": 1.04, "0 to 1.5 eV": 1.34}, "shares_at_the_fermi_level_percent": {"La 5d": 71, "La 4f": 8, "Ru 4d": 5, "Ag 4d": 1, "the rest": 15}, "states_at_the_fermi_level_per_eV_per_atom_of_its_element": {"La 5d": 0.91, "La 4f": 0.1, "Ru 4d": 0.32, "Ag 4d": 0.05}}, "structure": {"cell": {"a": 10.049, "b": 7.38, "c": 12.374, "beta": 107.57}, "sites": [["La", "4e", 0, 0.0282, 0.25], ["La", "8f", 0.119, 0.3205, 0.5591], ["La", "8f", 0.2408, 0.1843, 0.1321], ["Ru", "4a", 0, 0, 0], ["Ag", "4e", 0, 0.4431, 0.25]], "relaxed_in": "r²SCAN", "starting_structure": "a calculated one from the Alexandria database"}, "ground_state": {"method": "r²SCAN", "program": "our DFT code", "energy_above_hull_meV_per_atom": 104, "magnetic_order": "none"}, "notes_on_the_results": {"notes": ["Within 1.5 eV of the Fermi level the density of states, per eV and atom and averaged over about 0.1 eV, is highest (1.89) at the upper end of that range. Within 1.5 eV of the Fermi level it is lowest (0.40) at the lower end of that range."]}, "run_times": {"this_property": ["Our DFT code, r²SCAN single point with density of states (14 atoms, 108 k-points, 726-point k-mesh for the density of states): 3.1 min on 16 vCPUs (Intel Xeon)."]}}